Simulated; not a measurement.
{"formula": "Cu5Ga2Al", "space_group": "I4/mmm", "property": "plasma frequency and Fermi velocity", "method": {"name": "r²SCAN", "program": "The DFT code and BoltzTraP2 26.3.1", "known_error": "In our tests on 28 metals, its plasma frequencies missed the measured ones by 13% in the median and were mostly too high, most of all in the magnets Fe and FeSn, at 1.7 and 2.6 times the measured."}, "notes": ["BoltzTraP2 interpolated the bands from 525 irreducible k-points. The sums over the Fermi surface are at 300 K, without spin–orbit coupling. The plasma frequency is Drude's, unscreened. All electrons are taken to have one mean free path λ, which isn't calculated. Correlations that make electrons heavier are left out."], "structure": {"cell": {"a": 3.757, "c": 14.286}, "sites": [["Cu", "2a", 0, 0, 0], ["Cu", "8g", 0, 0.5, 0.1236], ["Ga", "4e", 0, 0, 0.2491], ["Al", "2b", 0, 0, 0.5]], "relaxed_in": "r²SCAN", "starting_structure": "a calculated one from the Alexandria database"}, "values": {"plasma_frequency_eV": 7.97, "rms_fermi_velocity_1e5_m_per_s": 12.2, "resistivity_times_mean_free_path_1e-16_ohm_m2": 9.7, "lowest_plasma_frequency_eV": 7.84, "highest_plasma_frequency_eV": 8.03, "resistivity_times_mean_free_path_along_best_axis_1e-16_ohm_m2": 9.48, "resistivity_times_mean_free_path_along_worst_axis_1e-16_ohm_m2": 10.2}, "ground_state": {"method": "r²SCAN", "program": "dft", "energy_above_hull_meV_per_atom": 62, "magnetic_order": "none"}, "notes_on_the_results": {"notes": ["The plasma frequency is 8.03 eV in the ab plane and 7.84 along c, with a root mean square of 7.97. On their own k-mesh, these sums have 0.20 states per eV and atom at the Fermi level.", "The resistivity times λ is 9.48 × 10⁻¹⁶ Ω m² in the ab plane and 10.2 along c, with a harmonic mean of 9.70."]}, "run_times": {"this_property": ["r²SCAN single point with band energies, 2 runs (8 atoms, 512 k-points): 12 s (bands at 87 k-points) and 16 s (bands at 180 k-points) on 4 vCPUs (AMD EPYC).", "r²SCAN single point with band energies, 3 runs (8 atoms, 512 k-points): from 11 s (bands at 320 k-points) to 15 s (bands at 525 k-points) on 16 vCPUs (AMD EPYC), summing to 37 s.", "BoltzTraP2, band interpolation and Boltzmann transport, 3 runs (8 atoms): from 17 s (6 bands, 87 irreducible k-points) to 21 s (7 bands, 525 irreducible k-points) on 4 vCPUs (AMD EPYC), summing to 55 s.", "Together these used 15 vCPU-minutes."]}}